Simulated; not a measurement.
{"formula": "RbYVCl6", "space_group": "P-31c", "property": "refractive index and optical absorption", "method": {"name": "r²SCAN+U+rVV10 by independent particles, moved to HSE06's gap, without excitons, local fields, phonons or spin–orbit coupling", "program": "dft", "known_error": "We have no test on magnets, and in our tests on 54 other crystals with direct gaps over 1.2 eV, it missed the refractive index measured below the gap by 3% on average."}, "notes": ["In a magnet one shift for all transitions is crude, and those within an ion's own shell, which colour many such crystals, are missing.", "The onsets share the error of HSE06's gap. In our tests on 44 magnetic insulators of 3d metals, HSE06 missed the measured gap, mostly an edge of absorption, by 0.7 eV on average, and was usually too wide.", "The remaining notes are on the crystal's structure and ground state.", "In our tests on five chlorides and bromides, the gap in r²SCAN with a U was up to 1.5 eV too narrow.", "r²SCAN+U+rVV10 can choose the wrong magnetic order, or give one to a crystal that really has none."], "caution": "Some of these results are doubtful; see the notes after them.", "structure": {"cell": {"a": 6.624, "c": 14.452}, "sites": [["Rb", "2b", 0, 0, 0], ["Y", "2c", "1/3", "2/3", 0.25], ["V", "2d", "2/3", "1/3", 0.25], ["Cl", "12i", 0.0155, 0.3728, 0.6484]], "relaxed_in": "r²SCAN+U+rVV10 (U = 1 eV on V)", "starting_structure": "a calculated one from the Alexandria database"}, "values": {"refractive_index_at_long_wavelengths": 1.66, "electronic_permittivity": 2.77, "refractive_index_at_589_nm": 1.69, "refractive_index_at_589_nm_by_polarisation": {"across c": 1.7, "along c": 1.67}, "birefringence_at_long_wavelengths": 0.02, "birefringence_at_589_nm": 0.023, "abbe_number": 40, "onset_of_direct_absorption_at_1_per_μm_eV": 4.33, "onset_above_band_gap_eV": 0.17, "onset_of_direct_absorption_at_10_per_μm_eV": 6.88, "direct_absorption_at_589_nm_per_μm": 0, "efficiency_of_an_ideal_solar_cell_0.5_μm_thick_by_direct_absorption_percent": 0.0}, "ground_state": {"method": "r²SCAN+U+rVV10", "program": "dft", "energy_above_hull_meV_per_atom": 37, "magnetic_order": "ferromagnetic", "kind_of_order_is_decided_in_this_method": false}, "notes_on_the_results": {"notes": ["Every transition is moved up by 0.99 eV, which makes the least direct gap 4.32 eV, as in HSE06. The band gap in HSE06 is 4.17 eV, and without a phonon or the flip of a spin nothing is absorbed between the two.", "The transition across r²SCAN+U+rVV10's least direct gap, at M, is weak: its Kane energy 2|p|²/m is 0.02 eV, as a mean over polarisations. That is summed over the 2 transitions within about 0.03 eV of the lowest. The first transition at that point whose mean Kane energy is 1 eV or more lies 2.65 eV higher.", "Some polarisation reaches 1 per μm at 4.33 eV, but from 5.00 to 6.17 eV none does, and only at 6.22 eV do they all. By axis, it is first reached at 4.33 eV across c and 6.17 eV along c. In between, the strongest absorption falls back to 0.02 per μm, at 5.08 eV.", "Up to 11 eV, the mean ε₂, smoothed by 0.1 eV, has peaks of 0.27 at 4.5 eV, 3.2 at 7.3 eV, 3.5 at 9.2 eV and 3.6 at 10.8 eV.", "A weaker band lies below the main absorption, and the onset at 1 per μm may be either's.", "The remaining notes are on the crystal's structure and ground state.", "The magnetic order is undecided, since the lowest states are too close to rank with confidence."]}, "run_times": {"this_property": ["HSE06 single point with band energies (18 atoms, 12 k-points, bands at 3 k-points, spin-polarised): 43 s on 16 vCPUs (Intel Xeon).", "r²SCAN+U+rVV10 single point with independent-particle optics (18 atoms, 75 k-points, 194 bands, k·p interpolation between the k-points, spin-polarised): 42 s on 16 vCPUs (Intel Xeon).", "r²SCAN+U+rVV10 single point with independent-particle optics (18 atoms, 75 k-points, 1 k-point for the optics, 60 empty bands, spin-polarised): 49 s on 16 vCPUs (Intel Xeon).", "Together these used 36 vCPU-minutes."]}}